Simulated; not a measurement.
{"formula": "CaI2", "space_group": "P-3m1", "property": "the gap and the moments in HISS, a hybrid with two range separations", "method": {"name": "a middle-range hybrid, starting from the crystal as relaxed in r²SCAN+rVV10", "program": "dft", "run_in": "HISS", "in_general": "HISS has exact exchange only at middle range (Lucero et al., 2012). Spin–orbit coupling and zero-point motion are left out. Allowing for those, in our tests it usually beat HSE06 in main-group semiconductors above 1.5 eV (tetrahedral ones mostly within 0.3), copper and silver halides, and wide-gap ionic crystals, though there it stays too narrow. Narrower gaps were too wide, and transition-metal oxides' by up to 3 eV. The DFT code gives the levels and the moments, and our own scripts find the band edges among them.", "caveats": ["Spin–orbit coupling, which is left out, may narrow this gap. In our tests on 207 iodides, pooled over methods from PBE and r²SCAN to hybrids and G₀W₀, it took 0.2 eV off the gap in the median, and up to 0.5.", "The authors of HISS fitted its three parameters partly to the band gaps of a small set of solids, and this crystal may have been among them."]}, "notes": ["The DFT code calculated the crystal as relaxed in r²SCAN+rVV10, with no atom moved, in HISS, which has exact exchange only at middle range, on PBE: at most 36%, where two electrons are 0.8 Å apart, and none where they meet or are far apart."], "values": {"band_gap_by_HISS_in_eV": 4.97, "excess_of_the_least_direct_gap_over_the_band_gap_by_HISS_in_eV": 0.66}, "structure": {"cell": {"a": 4.468, "c": 6.973}, "sites": [["Ca", "1a", 0, 0, 0], ["I", "2d", "1/3", "2/3", 0.2541]], "relaxed_in": "r²SCAN+rVV10", "starting_structure": "a calculated one from the Materials Project"}, "notes_on_the_results": {"notes": ["Band gap (HISS): 4.97 eV, indirect, from Γ to M. The least direct gap is 5.63 eV, at Γ. Spin–orbit coupling, which is left out, may narrow this gap. In our tests on 207 iodides, pooled over methods from PBE and r²SCAN to hybrids and G₀W₀, it took 0.2 eV off the gap in the median, and up to 0.5. r²SCAN+rVV10's own gap is 3.90 eV, and its least direct gap is 4.68 eV."]}, "run_times": {"this_calculation": ["HISS single point with band energies (3 atoms, 75 k-points, bands at 4 k-points): 17 s on 16 vCPUs (Intel Xeon)."]}}